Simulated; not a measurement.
{"material": "amorphous C₅₂Si₂₄H₁₉O₅ at 2.405 g/cm³", "family": "covalent amorphous films", "design": {"base": "C", "second": "Si", "second_percent": 24, "third": "O", "third_percent": 5, "fourth": "H", "fourth_percent": 19, "packing": 93}, "nominal_atomic_percent": {"C": 52.0, "H": 19.0, "O": 5.0, "Si": 24.0}, "method": "One cell of this glass, which learned potentials quenched from the melt and DFT then relaxed. One cell's values scatter about the glass's. Springs hindered gas molecules from forming while it was hot, and O from bonding to C or H. The density is an input. So fast a quench leaves far more dangling bonds than a real film has, and the composition may really crystallise or unmix. VASP then calculated the cells in r²SCAN+rVV10 at one k-point, without spin. A cell counts as relaxed if no force is over 0.15 eV/Å. A learned potential proposes how the ions follow a strain or a field, and directions in which it slides are pinned. That can leave one cell's modulus a fifth too high. The moduli are Voigt's averages, an upper bound. Neighbours are counted within 0.4 Å of the sum of their covalent radii but not across four-membered rings, and their means are over the atoms other than hydrogen. The mean bond length averages each kind of bond's median, and leaves out bonds to hydrogen. The formation energy is from the elements' crystals and molecules, whose runs had their own cutoff and k-meshes, with no correction. The electrons' responses are plain r²SCAN's. The spectrum is of independent electrons on a finer mesh, with the empty bands raised by HSE06's shift. The index is at 633 nm, from ε∞ in a finite field, with that spectrum's dispersion. A defect's absorption can pull a cell's index below √ε∞.", "check_against_measurements": {"summary": "Against measurements on deposited films, at their measured densities, this method's mean error, and its root-mean-square error in a change, were: Young's modulus 15% high and 31% (9 cases, and 4 with no value); index 31% high and 76% (10 cases, and 7 with no value); dielectric constant κ 4% low and 23% (13 cases, and 1 with no value). Over amorphous materials of all sorts, they were 1% high and 2% for 50 bond lengths, and 1% high and 13% for 53 coordination numbers. The index did no better than predicting no change. No formation energy or thermal conductivity was compared.", "properties": {"Young's modulus": {"bar": "missed, with an error in a change of 31%, against a bar of 22% and 143% for predicting no change", "least_change_taken_as_resolved": "37%"}, "dielectric constant κ": {"bar": "missed, with an error in a change of 23%, against a bar of 15% and 40% for predicting no change", "least_change_taken_as_resolved": "27%"}, "mean bond length": {"bar": "missed, with an error in a change of 2.7% among films, against a bar of 2% and 22% for predicting no change", "least_change_taken_as_resolved": "4%"}, "mean coordination number": {"bar": "missed, with an error in a change of 13% (15% among films), against a bar of 10% and 69% for predicting no change", "least_change_taken_as_resolved": "17%"}}, "failed": {"refractive index": "an error in a change of 76%, against a bar of 3.5% and 18% for predicting no change"}}, "atoms_in_the_cell": {"C": 60, "H": 22, "O": 6, "Si": 28}, "density_g_per_cm3": 2.405, "youngs_modulus_gpa": 198.761, "mean_coordination": 3.511, "mean_bond_length_angstrom": 1.764, "formation_energy_ev_per_atom": 0.038, "pressure_gpa": 0.988, "bulk_modulus_gpa": 122.276, "shear_modulus_gpa": 80.857, "hse06_gap_between_levels_at_gamma_ev": 0.73, "failures": ["It gave no response to a field. Its ε∞ was very uneven or far too large, as a level in the gap can make it, and is left out."], "structure_from_the_learned_potential": {"cubic_cell_side_angstrom": 10.392, "positions_angstrom": {"C": [[3.804, 0.261, 1.492], [5.866, 7.475, 3.264], [1.871, 8.465, 1.942], [6.657, 9.843, 6.842], [5.994, 6.627, 4.46], [2.864, 8.124, 6.822], [3.931, 2.52, 8.486], [9.819, 8.866, 2.563], [2.622, 4.017, 6.162], [7.184, 8.044, 2.945], [3.386, 8.789, 5.692], [4.92, 6.705, 6.898], [6.939, 5.622, 4.458], [2.148, 2.232, 3.738], [4.909, 2.978, 1.731], [0.727, 9.393, 2.292], [0.096, 10.058, 5.914], [8.251, 7.099, 3.05], [0.864, 0.372, 2.173], [2.013, 8.764, 7.835], [7.97, 3.244, 1.609], [10.317, 5.25, 3.717], [10.155, 1.284, 2.19], [7.387, 9.382, 2.673], [6.903, 2.986, 8.015], [9.991, 3.424, 7.543], [0.232, 6.693, 3.629], [4.783, 8.504, 3.597], [8.715, 9.747, 2.318], [9.314, 3.582, 6.185], [4.257, 8.015, 4.904], [6.338, 1.063, 0.058], [9.022, 3.543, 2.494], [6.418, 0.111, 3.125], [7.217, 1.038, 4.073], [0.969, 4.324, 4.085], [9.103, 9.521, 6.157], [6.777, 4.78, 5.678], [10.23, 2.679, 2.604], [5.239, 9.921, 3.836], [5.062, 7.01, 5.486], [1.817, 4.657, 5.226], [0.948, 3.092, 3.403], [9.107, 1.34, 9.528], [5.724, 10.326, 7.956], [9.569, 7.553, 3.012], [7.991, 5.747, 3.495], [4.436, 0.321, 4.627], [6.767, 1.991, 4.908], [3.515, 6.908, 7.382], [8.848, 8.253, 5.825], [8.113, 10.292, 6.969], [8.926, 0.675, 1.925], [0.375, 0.848, 5.028], [3.404, 10.205, 5.459], [3.319, 0.244, 0.03], [1.639, 1.343, 4.964], [2.519, 0.834, 6.102], [9.089, 4.791, 3.243], [4.059, 4.044, 8.947]], "H": [[0.69, 10.145, 10.168], [9.607, 7.62, 5.415], [1.811, 8.495, 0.842], [6.264, 10.108, 5.872], [0.72, 7.161, 4.492], [2.507, 9.921, 10.295], [8.206, 0.966, 6.751], [0.285, 2.572, 7.485], [4.092, 10.305, 9.727], [9.851, 3.034, 5.419], [5.707, 4.737, 5.895], [6.616, 8.757, 6.868], [8.643, 4.004, 9.778], [1.654, 5.709, 5.479], [7.89, 7.789, 5.99], [0.655, 9.23, 5.444], [9.328, 4.624, 5.862], [7.169, 5.412, 6.489], [8.26, 0.772, 4.1], [4.711, 9.994, 7.716], [1.09, 8.181, 7.956], [10.007, 1.154, 4.338]], "O": [[7.639, 6.999, 8.339], [9.544, 8.756, 8.843], [10.123, 6.242, 7.914], [9.506, 6.721, 10.374], [1.848, 6.858, 9.87], [0.583, 4.649, 9.928]], "Si": [[3.562, 3.718, 0.532], [3.708, 8.886, 2.024], [5.046, 7.819, 10.344], [6.407, 9.73, 9.652], [5.957, 4.349, 9.109], [4.95, 2.092, 4.979], [1.297, 0.024, 7.341], [5.714, 1.674, 8.665], [6.051, 6.542, 8.387], [8.536, 10.07, 8.797], [5.444, 6.282, 1.755], [5.416, 1.182, 1.622], [8.648, 2.957, 8.748], [7.472, 3.174, 6.149], [3.877, 3.341, 3.376], [3.001, 7.69, 9.069], [6.381, 4.121, 1.21], [9.16, 7.176, 8.845], [0.601, 6.091, 0.302], [0.541, 0.981, 9.371], [2.637, 1.884, 9.797], [8.028, 1.633, 0.684], [2.43, 1.204, 2.238], [2.87, 5.043, 7.706], [3.379, 5.312, 2.264], [0.582, 4.847, 8.267], [3.444, 2.419, 6.643], [1.53, 6.652, 2.288]]}}, "structure_relaxed_by_dft": {"cubic_cell_side_angstrom": 10.392, "positions_angstrom": {"C": [[3.781, 0.246, 1.678], [5.905, 7.477, 3.237], [1.891, 8.396, 1.95], [6.613, 9.822, 6.857], [6.031, 6.642, 4.444], [2.86, 8.131, 6.699], [3.91, 2.497, 8.532], [9.832, 8.781, 2.49], [2.681, 4.019, 6.158], [7.217, 8.015, 2.875], [3.329, 8.777, 5.547], [4.937, 6.701, 6.866], [6.955, 5.598, 4.434], [2.153, 2.262, 3.832], [4.9, 2.962, 1.742], [0.749, 9.298, 2.351], [0.025, 10.192, 5.914], [8.261, 7.05, 2.989], [0.926, 0.271, 2.42], [1.986, 8.741, 7.734], [8.005, 3.226, 1.598], [10.344, 5.222, 3.719], [10.246, 1.206, 2.248], [7.43, 9.356, 2.6], [6.89, 2.984, 8.003], [9.993, 3.437, 7.543], [0.24, 6.667, 3.622], [4.828, 8.502, 3.547], [8.764, 9.688, 2.23], [9.282, 3.704, 6.214], [4.291, 8.038, 4.85], [6.338, 1.047, 0.067], [9.064, 3.493, 2.49], [6.485, 0.102, 3.084], [7.289, 1.023, 4.03], [1.0, 4.306, 4.073], [9.052, 9.606, 6.137], [6.711, 4.726, 5.616], [10.287, 2.633, 2.602], [5.299, 9.925, 3.801], [5.097, 7.036, 5.455], [1.87, 4.652, 5.209], [0.979, 3.073, 3.386], [9.113, 1.315, 9.498], [5.682, 10.303, 7.983], [9.574, 7.489, 2.97], [8.011, 5.698, 3.486], [4.498, 0.331, 4.554], [6.831, 1.922, 4.922], [3.538, 6.93, 7.323], [8.834, 8.341, 5.755], [8.052, 10.313, 6.981], [9.028, 0.62, 1.869], [0.26, 1.095, 5.164], [3.187, 10.218, 5.07], [3.211, 0.317, 0.249], [1.543, 1.551, 5.097], [2.489, 0.846, 6.04], [9.117, 4.747, 3.235], [4.066, 4.06, 8.964]], "H": [[0.674, 10.119, 10.178], [9.616, 7.762, 5.303], [1.776, 8.432, 0.855], [6.219, 10.072, 5.879], [0.69, 7.163, 4.492], [2.394, 9.999, 0.12], [8.109, 0.996, 6.787], [0.258, 2.563, 7.407], [3.987, 10.349, 9.95], [9.854, 3.302, 5.388], [5.627, 4.655, 5.767], [6.618, 8.731, 6.897], [8.603, 4.0, 9.79], [1.726, 5.718, 5.436], [7.902, 7.825, 5.93], [0.564, 9.438, 5.304], [9.209, 4.784, 6.038], [7.046, 5.335, 6.471], [8.351, 0.843, 3.959], [4.648, 9.997, 7.763], [1.074, 8.137, 7.84], [9.869, 1.479, 4.533]], "O": [[7.688, 6.934, 8.271], [9.537, 8.753, 8.798], [10.191, 6.243, 7.881], [9.535, 6.712, 10.333], [1.855, 6.861, 9.83], [0.612, 4.625, 9.913]], "Si": [[3.565, 3.745, 0.505], [3.742, 8.797, 1.959], [5.011, 7.845, 10.347], [6.383, 9.703, 9.68], [5.966, 4.352, 9.084], [5.014, 2.066, 4.999], [1.294, 0.018, 7.301], [5.693, 1.666, 8.686], [6.077, 6.544, 8.349], [8.506, 10.05, 8.788], [5.435, 6.271, 1.703], [5.398, 1.158, 1.642], [8.641, 2.949, 8.744], [7.48, 3.16, 6.131], [3.892, 3.292, 3.408], [2.976, 7.724, 9.005], [6.394, 4.094, 1.203], [9.194, 7.163, 8.796], [0.63, 6.075, 0.273], [0.552, 0.964, 9.377], [2.608, 1.937, 9.89], [8.06, 1.594, 0.681], [2.575, 0.602, 3.104], [2.911, 5.053, 7.704], [3.398, 5.276, 2.301], [0.626, 4.828, 8.248], [3.468, 2.375, 6.664], [1.544, 6.604, 2.29]]}}, "run_times": ["melt and quenches on learned NEPs in LAMMPS, and an anneal on PET-MAD-S 1.6, 6 runs (113 to 117 atoms): 3,181 to 3,476 s each on 4 vCPUs (Intel Xeon).", "r²SCAN+rVV10 relaxation in VASP, 6 runs (113 to 117 atoms): 297 to 1,276 s each on 16 vCPUs (AMD EPYC).", "r²SCAN response to a field in VASP, 4 runs (113 to 117 atoms): 1,336 to 4,397 s each on 16 vCPUs (AMD EPYC, Intel Xeon).", "r²SCAN+rVV10 force constants in VASP, 4 runs (113 to 117 atoms): 323 to 657 s each on 16 vCPUs (AMD EPYC, Intel Xeon).", "r²SCAN+rVV10 elastic constants in VASP, 6 runs (113 to 117 atoms): 561 to 1,703 s each on 16 vCPUs (AMD EPYC, Intel Xeon).", "HSE06 levels in VASP, 4 runs (113 to 117 atoms): 97 to 587 s each on 16 vCPUs (AMD EPYC).", "r²SCAN optical spectrum in VASP, 4 runs (113 to 117 atoms): 320 to 460 s each on 16 vCPUs (AMD EPYC)."]}